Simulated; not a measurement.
{"formula": "NiIr2Ge3", "space_group": "R-3c", "property": "optical response and colour of a metal", "method": {"name": "r²SCAN", "program": "dft", "known_error": "In our tests on 21 metals, its reflectance near 633 nm missed the measured one by 4 percentage points in the median, but by 19 to 28 in copper, TiN and AuAl₂, and in an earlier test by 38 in VN."}, "notes": ["The spectrum is that of independent particles, without local fields or spin–orbit coupling. The free electrons' damping isn't calculated, but taken as 0.1 eV. The transitions between bands are smeared by 0.1 eV, and their lifetimes, which would smooth peaks and dips, are left out.", "A reflectance is a flat surface's at normal incidence, and the colour is that of its mirror reflection in daylight. They and ε are means over polarisations. The film is free-standing and has that mean ε, and the sunlight is AM1.5G. The sphere is far smaller than the wavelength, and a value for a range is a mean over photon energy.", "The lowest plasmon is taken as the first energy at which ε₁ rises through zero with an ε₂ under 2, or under 5 if that zero is sharp. The strongest peak of energy loss can lie far higher. Over 8 eV ε₁ often grazes zero, so the plasmon can be many eV wide, and another zero could have counted. Its energy hasn't been tested against measurement."], "structure": {"cell": {"a": 6.395, "c": 15.816}, "sites": [["Ni", "6b", 0, 0, 0], ["Ir", "12c", 0, 0, 0.1634], ["Ge", "18e", 0.3375, 0, 0.25]], "relaxed_in": "r²SCAN", "starting_structure": "a calculated one from the Alexandria database"}, "values": {"unscreened_plasma_energy_of_free_electrons_eV": 5.45, "least_unscreened_plasma_energy_over_polarisations_eV": 4.51, "polarisation_of_plasmon_and_onset": "across c", "lowest_plasmon_eV": 19.58, "interband_onset_eV": null, "reflectance_percent": {"450 nm": 47, "550 nm": 55, "633 nm": 59, "650 nm": 60}, "permittivity_at_633_nm": {"ε1": -8.7, "ε2": 17}, "interband_ε2": {"0.5 eV": 58, "0.75 eV": 27, "1 eV": 19, "1.25 eV": 28, "1.5 eV": 29, "2 eV": 16, "3 eV": 9.4, "5 eV": 13}, "plasmonic_quality_−ε1/ε2_at_633_nm": 0.52, "colour_CIELAB": {"L*": 79, "a*": 0, "b*": 8, "C*": 8}, "sunlight_absorbed_by_an_opaque_piece_percent": 39, "daylight_through_a_10_nm_film_percent": 31, "width_of_hyperbolic_range_eV": 0.0, "absorption_of_a_small_sphere_in_water_um2_per_um3": {"400 to 700 nm": 18, "700 to 1350 nm": 5.8}, "mean_interband_ε2_from_800_to_2500_nm": 29}, "ground_state": {"method": "r²SCAN", "program": "dft", "energy_above_hull_meV_per_atom": 45, "magnetic_order": "none"}, "notes_on_the_results": {"notes": ["The free electrons' plasma energy is 5.45 eV (5.9 across c and 4.5 along c). The plasmon is given for light polarised across c, where the crystal conducts best. That polarisation's ε₁ first rises through zero at 3.59 eV, but with an ε₂ of 7.8 that is too damped to count as a plasmon. The lowest zero that is sharp, or has little loss, is the plasmon at 19.58 eV.", "Up to 8 eV, the mean ε₂ of the transitions between bands has local peaks of 31 at 1.4 eV and 13 at 5.1 eV. For light polarised across c, the ε₂ of the transitions between bands is already over 1 at 0.3 eV, the lowest energy that is looked at, so no onset is given. A clear window, in which it stays under 1 just above the plasmon, is looked for only where the plasmon lies under 5 eV.", "At 633 nm, by axis, ε is −14 + 20i across c and 1.5 + 9.8i along c. Depending on the polarisation, it reflects 69% across c and 39% along c, a contrast of 30 points.", "Between 0.5 and 5 eV, a small sphere of it in water absorbs with its most prominent peak at 3.97 eV, where its cross-section for each volume is 35 μm² per μm³ and ε is 1.2 + 7.6i for the polarisation that absorbs most. The sphere's plasmon needs ε₁ near −3.5 and a small ε₂.", "From 1.77 eV to 3.58 eV, ε₁ is negative for one polarisation and positive for another, and that is the widest of several such stretches. But to count as hyperbolic it has to be larger in size than ε₂ in both, and no such range is 0.05 eV wide. Within that stretch it comes nearest at 2.57 eV, where ε is −6.5 + 11i across c and 5.1 + 8.5i along c."]}, "run_times": {"this_property": ["r²SCAN single point with independent-particle optics (12 atoms, 7×7×7 k-mesh, 183 bands, k·p interpolation between the k-points): 2.2 min on 4 vCPUs (AMD EPYC)."]}}